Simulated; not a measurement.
{"formula": "BAs", "space_group": "P6_3mc", "property": "Raman spectrum", "method": {"name": "harmonic modes at Γ, from force constants, Born charges and Raman tensors by perturbation theory in r²SCAN, with Placzek's formula for a powder's areas at 532 nm and 300 K, off resonance", "program": "The DFT code, with our own scripts for the modes, their symmetries and their areas", "known_error": "In our tests on 40 insulators, half of 110 measured Raman lines were met within 1.4%, and nine in ten within 7%; the line of largest area was the one that is measured strongest in 8 of 10 crystals (whose spectra we took from memory), and no efficiency was set against a measured one."}, "notes": ["Strongest means of largest area. Widths aren't calculated, and a narrow line may stand taller.", "Only a few kinds of bond are examined in naming a mode's motion, so it may also stretch others.", "Polar modes are given at their transverse frequencies, with only the Raman area that is scattered within about 15 cm⁻¹ of those. Their longitudinal and oblique waves scatter at other frequencies, and are left out of the lines, the total and the shares.", "The remaining notes are on the crystal's structure and ground state.", "The gap in r²SCAN is typically 20 to 30% too narrow, by our tests."], "caution": "Some of these results are doubtful; see the notes after them.", "values": {"lines_allowed_by_symmetry": 4, "strongest_line_cm-1": 690, "strongest_line_percent_of_area": 50, "strongest_line_efficiency_1e-9_per_cm_per_sr": 1200, "total_efficiency_1e-9_per_cm_per_sr": 2400, "lines": [{"frequency_cm-1": 139, "symmetry": "E2", "area_percent_of_strongest": 1, "kinetic_energy_and_motion": "As 90%"}, {"frequency_cm-1": 665, "symmetry": "E2", "area_percent_of_strongest": 65, "kinetic_energy_and_motion": "B 90%; stretches B–As"}, {"frequency_cm-1": 690, "symmetry": "A1", "area_percent_of_strongest": 100, "kinetic_energy_and_motion": "B 87%; stretches B–As"}, {"frequency_cm-1": 696, "symmetry": "E1", "area_percent_of_strongest": 33, "kinetic_energy_and_motion": "B 87%; stretches B–As"}], "optical_modes_by_where_symmetry_allows_them": {"Raman": "2E2", "Raman and infrared": "A1 + E1", "neither Raman nor infrared": "2B1"}, "mean_electronic_permittivity": 9.15}, "structure": {"cell": {"a": 3.366, "c": 5.574}, "sites": [["B", "2b", "1/3", "2/3", 0], ["As", "2b", "1/3", "2/3", 0.3742]], "relaxed_in": "r²SCAN", "starting_structure": "a calculated one from the Alexandria database"}, "ground_state": {"method": "r²SCAN", "program": "dft", "energy_above_hull_meV_per_atom": 30, "magnetic_order": "none"}, "notes_on_the_results": {"notes": ["In the vibration at 690 cm⁻¹, with the largest move of an atom taken as 0.1 Å, the first-order changes of length include −0.04 to +0.11 Å for B–As (2.07 to 2.09 Å long).", "With a least direct gap of only 2.43 eV in r²SCAN, the Raman strengths are rough, and in our test a gap of 1.2 eV gave ZnO the wrong strongest line. They grow fast as a gap narrows, so any error in the gap shows in them, and a laser of 2.33 eV that is near the real gap, or above it, gives other strengths, by resonance.", "A separate calculation of its harmonic spectrum, by frozen waves, found no imaginary mode at its own wavevectors.", "The remaining notes are on the crystal's structure and ground state.", "Another structure of this formula, a measured one (COD 9008833) in space group F-43m, lies 12 meV per atom below the crystal."]}, "run_times": {"this_property": ["r²SCAN DFPT Γ-point phonons, permittivity and Born charges with their ground state (4 atoms, 320 k-points, 847-point k-mesh for the density and further k-points of its own for the field's response): 34 s on 4 vCPUs (AMD EPYC).", "r²SCAN DFPT Raman tensors and χ⁽²⁾ with their ground state (4 atoms, 196 k-points, 1,152-point k-mesh for the density and further k-points of its own for the field's response): 45 s on 16 vCPUs (AMD EPYC).", "Together these used 14 vCPU-minutes."]}}